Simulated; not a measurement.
{"formula": "BaPdAu", "space_group": "P-6m2", "property": "plasma frequency and Fermi velocity", "method": {"name": "r²SCAN", "program": "The DFT code and BoltzTraP2 26.3.1", "known_error": "In our tests on 28 metals, its plasma frequencies missed the measured ones by 13% in the median and were mostly too high, most of all in the magnets Fe and FeSn, at 1.7 and 2.6 times the measured."}, "notes": ["BoltzTraP2 interpolated the bands from 192 irreducible k-points. The sums over the Fermi surface are at 300 K, without spin–orbit coupling. The plasma frequency is Drude's, unscreened. All electrons are taken to have one mean free path λ, which isn't calculated. Correlations that make electrons heavier are left out."], "structure": {"cell": {"a": 4.659, "c": 4.355}, "sites": [["Ba", "1a", 0, 0, 0], ["Pd", "1d", "1/3", "2/3", 0.5], ["Au", "1f", "2/3", "1/3", 0.5]], "relaxed_in": "r²SCAN", "starting_structure": "a calculated one from the Alexandria database"}, "values": {"plasma_frequency_eV": 4.03, "rms_fermi_velocity_1e5_m_per_s": 7.09, "resistivity_times_mean_free_path_1e-16_ohm_m2": 21.6, "lowest_plasma_frequency_eV": 2.58, "highest_plasma_frequency_eV": 4.58, "resistivity_times_mean_free_path_along_best_axis_1e-16_ohm_m2": 16.3, "resistivity_times_mean_free_path_along_worst_axis_1e-16_ohm_m2": 62.6}, "ground_state": {"method": "r²SCAN", "program": "dft", "energy_above_hull_meV_per_atom": 47, "magnetic_order": "none"}, "notes_on_the_results": {"notes": ["The plasma frequency is 4.58 eV in the ab plane and 2.58 along c, with a root mean square of 4.03. On their own k-mesh, these sums have 0.34 states per eV and atom at the Fermi level.", "The resistivity times λ is 16.3 × 10⁻¹⁶ Ω m² in the ab plane and 62.6 along c, with a harmonic mean of 21.6."]}, "run_times": {"this_property": ["r²SCAN single point with band energies, 3 runs (3 atoms, 9×9×9 k-mesh): from 12 s (bands at 84 k-points) to 20 s (bands at 320 k-points) on 4 vCPUs (AMD EPYC), summing to 45 s.", "BoltzTraP2, band interpolation and Boltzmann transport, 2 runs (3 atoms, 2 bands): 6 s (84 irreducible k-points) and 7 s (192 irreducible k-points) on 4 vCPUs (Intel Xeon).", "Together these used 3.9 vCPU-minutes."]}}